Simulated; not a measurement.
{"film": "amorphous In–Ga–Zn oxide (In:Ga:Zn = 2:1:1)", "defect": "one added H", "series": "Added H atoms in amorphous In–Ga–Zn oxide (In:Ga:Zn = 2:1:1), from site to site", "method": "Plane-wave PAW DFT in our DFT code, at the one k-point (¼, ¼, ¼) and at the film's own fixed lattice. r²SCAN found the structures, with the middle of a smooth cutoff at 330 eV in the searches and then at 540 eV. HSE06, DD-PBE0 and HISS are single points at those structures, at 510 eV. DD-PBE0 has 1/ε∞ = 0.267 of exact exchange, by the film's calculated ε∞, and HISS is a double range-separated hybrid. An even number of electrons was relaxed without spin, and then tested for a lower magnetic state in r²SCAN, but in the hybrids only at saddles with a narrow gap. \"HSE06, relaxed\" is no single point, but has each structure converged again in HSE06. At each charge DFT relaxed starting structures about the site, and for a full shell that stayed there a learned potential proposed more. The lowest form at the site was taken, which needn't be the lowest in the cell. Where hops were searched, it then settled, step by step, into any lower minimum that it reaches with its electrons kept, either over less than 0.2 eV or, if that minimum is no hop away, by a way no higher than its lowest hop. Values are for the settled form unless they say otherwise. H was searched throughout one sphere, of radius 3.5 Å about an O, so its forms lie at different places. At +1 it's a hydroxyl. At −1 it was searched as H⁻ on metal, and separately as a hydroxyl beside two electrons that metals trap within 4.2 Å of the H, and a level takes the lower of those in each method unless it says otherwise. That second search mostly began by drawing two metals together as the O between them made way. It had no learned potential, hops or settling, so how fast its form arises is unknown, and charge 0 wasn't started from it. A formation energy has the Fermi level at the conduction edge, counts O from ½O₂ and H from ½H₂ at rest, and has Kumagai and Oba's correction for a charge's images. A level (q/q′) is the Fermi level at which those charges tie. Levels are counted from the same method's conduction edge in the perfect cell, with its atoms at rest, so a negative one is in the gap and a positive one in the band. That edge is at Γ, from a 2×2×2 mesh. Electrons that spread over more than a quarter of the atoms are the band's, and give no value. Atoms' shares and charges, lengths and harmonic wavenumbers are r²SCAN's. A free energy adds the ideal gas and three modes for each atom that comes or goes, and no other change in the film's vibrations or edges. To see whether the glass itself had relaxed, each full shell's form was undone, with any missing O put back in the best of up to 25 holes. A form one hop away wasn't, and may include such a gain. It's the end of one of the lowest few hops, and others may end lower. In, Ga and Zn count as bonded to O within 2.65, 2.35 and 2.5 Å, and to H within 2.45, 2.2 and 2.25. A bond to O is broken or made if it passes that by 0.15 Å on both sides. Coordinates are in Å from the O, the vacant site, the H or the middle of two H.", "film's_making": "The film is modelled by 8 cubic, periodic and stoichiometric cells of 171 atoms, with no surface and no hydrogen of their own. A learned potential cooled each from a melt, at 10 K/ps from 1,900 to 700 K, at no pressure. r²SCAN relaxed the cells to zero pressure, though a cube keeps a shear stress of about 1 GPa, and aged them: it put a vacancy (neutral, and +2) or a proton at each O, or a hydride beside each metal atom, relaxed, undid that and relaxed again, and kept any form that was over 0.04 eV lower with no O–O or metal–metal bond. A wider search can still find lower ones. A sputtered or ALD film isn't made so, and its structure may differ.", "known_errors": "At 34 sites r²SCAN's search was repeated with twice the effort and another seed. Of their 60 forms, 49 kept their energy within 0.05 eV. Seven came out lower, by up to 0.4 eV (about 30% of r²SCAN's gap), and four higher, by up to 0.75. Forms in five compositions were relaxed again in cells eight times as large, in r²SCAN at the lower cutoff and with no new search. Some bare vacancies then gave their electrons to the band, and fell by 0.4 to 1.5 eV (30% of r²SCAN's gap or more), so the small cell can hold forms that a film wouldn't. They were all three neutral ones whose filled level lay within 0.3 eV of the conduction edge, three of 13 from there to 0.7, and seven of nine at +1 within 0.6, but none of 13 deeper forms. With electrons kept at the defect, 39 levels moved by 0.05 eV (root mean square; 4% of that gap), and 81 formation energies by 0.06, but 20 others, in which more than five atoms move over 0.5 Å, by 0.18 (15%). At the same structures, 16 r²SCAN levels differed in VASP by 0.04 eV, and 40 formation energies by 0.07 (root mean squares; 3 and 5% of the gap). From each method's conduction edge, 29 levels lay on average 0.57 eV higher in r²SCAN than in the RPA with G₀W₀'s edge, and 0.40 higher in HSE06 (19 and 14% of G₀W₀'s gap). DD-PBE0's and HISS's differed from the RPA's by 2 and 5% of it (root mean squares), though their gaps are 17% wider. Those tests were made before the hydroxyl was searched at −1. With about twice the starts its energy stayed within 0.05 eV at 17 of 24 sites, fell at six, by up to 0.3 eV (about 25% of r²SCAN's gap), and rose at one, by 0.4. A site then also starts from the whole cell's other minima, which lowered about one in eight, by a median of 0.3 eV and up to 1.2. Others may be missed by as much. In cells eight times as large, 20 forms with two electrons trapped beside one H were relaxed again too. Five of the nine whose filled level lay over r²SCAN's conduction edge or within 0.3 eV of it gave them to the band, but none of 11 deeper ones. With their electrons kept, their levels moved by 0.05 eV (root mean square; 3% of r²SCAN's gap). With the hydroxyl, 13 r²SCAN levels differed in VASP by 0.02 eV (2% of the gap), and 11 lay on average 0.57 eV over the RPA's, HSE06's 0.36 over, DD-PBE0's 0.04 under and HISS's 0.06 over (19, 12, 1 and 2% of G₀W₀'s gap). The correction for images puts its whole charge at the H, which by a model of two point charges lowers its level by about 0.02 eV.", "lab_check": "We found no measured thermodynamic level or formation energy of this defect in an amorphous film, so those and their trends with composition are unchecked. r²SCAN and HSE06 make H a shallow donor in crystalline ZnO, In₂O₃ and β-Ga₂O₃, as H or muonium is observed to be, while DD-PBE0 and HISS put its (+1/−1) level 0.3 eV under β-Ga₂O₃'s conduction edge. In dense amorphous InGaZnO₄ each method makes the lowest H⁺ stabler than the lowest H⁻ up to the conduction edge, in all eight cells, and in HSE06 no neutral atom was stable at any of 58 sites, as measured carriers and muons imply. A hydroxyl beside two trapped electrons, which was searched after that check, is stabler than the cell's lowest H⁺ at the edge in one of them in DD-PBE0 and HISS, and in none in r²SCAN or HSE06. With no bar set, H⁻'s filled level there (at the 50 or so sites where it stood out from the valence band) was on average 27% shallower in HSE06 than a measured state that grows with H but may be OH's, and 3 to 6% deeper in HISS and DD-PBE0. Five of hydrogen's harmonic wavenumbers in crystalline ZnO and In₂O₃ were 5.3% from measured ones in r²SCAN (root mean square, with the stretches' anharmonicity taken out), which just misses our bar of 5%. HSE06's gap of amorphous InGaZnO₄ is 21% under measured ones, and DD-PBE0's and HISS's are 8 to 9% over.", "cell": {"atoms": "In36 Ga18 Zn18 O99", "side_Å": 12.94, "film's_density_g/cm³": 6.1}, "site": "cell 8, site 147, an O that was chosen at random, apart from its cell's others", "cell's_gap_eV": {"r²SCAN": 1.18, "HSE06": 2.25, "DD-PBE0": 3.1, "HISS": 3.16, "HSE06, relaxed": 2.33}, "calculated_static_permittivity_in_the_correction": 13.8, "charges": [{"charge": "+1", "starting_structures": "57, of which 11 went to another place or bonding", "hydrogen_is": "a hydroxyl", "hydrogen": [{"nearest_O_Å": 0.966, "next_O_Å": 2.12, "between_those_O_Å": 2.69, "nearest_O's_metals": "In at 2.12 Å (6 O), In at 2.12 Å (6 O)", "Bader_charge_e": 0.57}], "from_the_chosen_site_Å": 2.11, "film's_change": {"furthest_move": "Ga by 0.42 Å"}, "atoms_within_3.5_Å_xyz": "H 0.00 0.00 0.00; O 0.67 0.43 0.54; O -2.01 0.58 0.32; O -0.62 -2.10 0.72; In 2.10 0.77 -1.00; In 1.27 -1.14 1.83; Ga -2.15 -1.28 -0.03; Ga -1.18 1.31 1.84; O -1.16 -1.44 -1.77; O 0.34 1.62 -2.01; O 1.50 -0.98 -2.05; In -1.57 2.16 -1.08; O -0.26 0.24 2.99; O -0.75 2.90 0.86; In 0.64 -2.81 -1.20; O 2.07 -2.40 0.38; In -0.16 -0.08 -3.20", "H's_wavenumbers_cm⁻¹": [3727, 882, 719], "formation_energy_eV": {"r²SCAN": -0.48, "HSE06": -0.32, "DD-PBE0": 0.03, "HISS": 0.03, "HSE06, relaxed": -0.29}, "of_which_the_images'_correction_in_r²SCAN_eV": 0.11, "to_add_for_a_free_energy_eV": {"for its H, against 0.05 bar of H₂": {"100 °C": 0.45, "250 °C": 0.57}}}, {"charge": "0", "searched_without": "any start from the hydroxyl beside trapped electrons, which with one electron may be a form too, and the lowest", "starting_structures": "2, of which 2 gave electrons to the conduction band", "no_form": "r²SCAN found none here, and the hybrids weren't tried."}, {"charge": "−1", "searched_as": "H⁻ on metal", "starting_structures": "45, of which 15 went to another place or bonding and 10 gave electrons to the conduction band", "hydrogen_is": "H on metal", "hydrogen": [{"nearest_O_Å": 2.253, "its_metals": "In at 1.75 Å (5 O), In at 2.08 Å (5 O)", "Bader_charge_e": -0.42}], "from_the_chosen_site_Å": 3.2, "film's_change": {"furthest_move": "O by 0.86 Å", "move_over_0.5_Å": "1 O", "bonds_broken": "2 In–O", "bonds_made": "1 In–O"}, "atoms_within_3.5_Å_xyz": "H 0.00 0.00 0.00; In -0.29 -1.29 -1.15; In -1.14 0.93 1.46; O 0.98 1.59 1.26; O -1.03 -1.08 2.08; O -1.92 0.07 -1.76; O 1.98 -0.98 -1.49; In 2.76 0.13 0.13; O -1.52 2.42 -0.08; O 0.20 2.05 -2.08; O -2.06 -2.30 -0.37; Ga -1.62 1.86 -1.92; O 2.36 -1.43 1.53; In 0.80 3.08 -0.25; O 0.73 -3.20 0.10; Zn 0.60 -1.61 2.83; O 2.65 1.82 -1.08; Ga -2.70 -1.67 1.31; O -3.21 0.21 1.38", "H's_wavenumbers_cm⁻¹": [1758, 789, 620], "highest_filled_Kohn–Sham_level_with_over_8%_on_H,_where_near_or_over_the_valence_edge_eV": {"r²SCAN": -1.12, "HSE06": -1.94, "DD-PBE0": -2.78, "HISS": -2.77, "HSE06, relaxed": -2.0}, "formation_energy_eV": {"r²SCAN": 1.6, "HSE06": 1.45, "DD-PBE0": 1.08, "HISS": 1.07, "HSE06, relaxed": 1.41}, "of_which_the_images'_correction_in_r²SCAN_eV": 0.1, "to_add_for_a_free_energy_eV": {"for its H, against 0.05 bar of H₂": {"100 °C": 0.31, "250 °C": 0.43}}}, {"charge": "−1", "searched_as": "a hydroxyl beside two trapped electrons", "starting_structures": "99, of which 56 gave electrons to the conduction band, 8 went to another place or bonding and 3 trapped their charge elsewhere in the film", "hydrogen_is": "a hydroxyl", "hydrogen": [{"nearest_O_Å": 0.975, "next_O_Å": 1.91, "between_those_O_Å": 2.62, "nearest_O's_metals": "Ga at 2.12 Å (5 O), In at 2.15 Å (5 O), In at 2.27 Å (6 O)", "Bader_charge_e": 0.6}], "trapped_electrons": {"of_the_highest_filled_level": "In with 5 O has 21% (and gains 0.56 e), In with 5 O has 17% (and gains 0.49 e)", "closest_of_those_metals": "In–In at 2.78 Å, against 3.37 in the perfect film"}, "from_the_chosen_site_Å": 3.27, "film's_change": {"furthest_move": "O by 2.60 Å", "move_over_0.5_Å": "6 O, 2 In, 2 Zn and 3 Ga", "bonds_broken": "7 In–O, 1 Ga–O and 2 Zn–O", "bonds_made": "5 In–O, 2 Ga–O and 3 Zn–O"}, "atoms_within_3.5_Å_xyz": "H 0.00 0.00 0.00; O -0.83 0.50 -0.15; O 1.75 0.47 -0.59; O -0.30 -0.49 2.22; In 0.25 1.52 -1.86; Ga -1.80 0.44 1.74; In -2.50 -0.25 -1.28; In 1.65 -2.18 0.79; In 2.27 2.13 0.71; O -1.20 0.45 -2.95; O -0.02 -3.23 0.02; O 0.75 3.15 -0.50; O -3.29 0.37 0.57; In 1.40 0.77 2.98; O -0.21 -2.23 -2.57; O 2.45 -2.09 -1.27", "H's_wavenumbers_cm⁻¹": [3550, 913, 736], "trapped_electrons'_Kohn–Sham_level_eV": {"r²SCAN": -0.1, "HSE06": -0.61, "DD-PBE0": -1.36, "HISS": -1.07, "HSE06, relaxed": -0.75}, "formation_energy_eV": {"r²SCAN": 0.92, "HSE06": 0.64, "DD-PBE0": 0.29, "HISS": 0.45, "HSE06, relaxed": 0.6}, "of_which_the_images'_correction_in_r²SCAN_eV": 0.07, "relaxed_at_+1,_in_r²SCAN_at_the_lower_cutoff": {"over_the_form_given_at_+1_eV": 0.83, "film's_furthest_atom_from_its_first_place_Å": 2.53}}], "level_(+1/−1)_from_the_conduction_edge_eV": {"r²SCAN": 0.7, "HSE06": 0.48, "DD-PBE0": 0.13, "HISS": 0.21, "HSE06, relaxed": 0.44}, "that_level_with_each_form_at_−1_eV": {"searched as H⁻ on metal": {"r²SCAN": 1.04, "HSE06": 0.89, "DD-PBE0": 0.52, "HISS": 0.52, "HSE06, relaxed": 0.85}, "searched as a hydroxyl beside two trapped electrons": {"r²SCAN": 0.7, "HSE06": 0.48, "DD-PBE0": 0.13, "HISS": 0.21, "HSE06, relaxed": 0.44}}, "stable_charge_at_the_conduction_edge,_before_any_hop": {"r²SCAN": "+1", "HSE06": "+1", "DD-PBE0": "+1", "HISS": "+1", "HSE06, relaxed": "+1"}, "those_methods_agree_on_it": true, "notes": ["In the second form at −1, in r²SCAN, the highest filled level lies over the conduction edge or within 0.3 eV of it, so in a larger cell the band may take its electrons.", "In the second form at −1, a start whose charge was trapped further off, and so doesn't count as this defect's, lay 0.2 eV lower in the search.", "In the second form at −1, the film doesn't go back once the defect is undone, but in r²SCAN stays 0.66 eV over where it began."], "note_on_the_runs": "A run of rough relaxations has up to four, with the time of all and the steps of the longest.", "run_times": ["rough r²SCAN relaxations of a search, in our DFT code, 32 runs (171 to 172 atoms): 51 to 673 s each on 8 vCPUs (AMD EPYC, Intel Xeon).", "relaxations with a learned potential, and not DFT, 2 runs (172 atoms): 7 s each on one shared H100.", "r²SCAN relaxation and single point, in our DFT code, 5 runs (171 to 172 atoms): 214 to 536 s each on 8 vCPUs (AMD EPYC, Intel Xeon).", "single points in HSE06, DD-PBE0, HISS, with the search for lower states, in our DFT code, 3 runs (171 to 172 atoms): 39 to 56 s each on one H200.", "HSE06 relaxation and single point, in our DFT code, 3 runs (171 to 172 atoms): 27 to 30 s each on one H200.", "r²SCAN force constants by finite differences, in our DFT code, 3 runs (172 atoms): 203 to 485 s each on 8 vCPUs (AMD EPYC).", "the molecule H₂ in each method, in our DFT code (2 atoms): 179 s on 8 vCPUs (AMD EPYC).", "rough r²SCAN relaxations of a search, in our DFT code, 27 runs (171 to 172 atoms): 250 to 3,148 s each on 4 vCPUs (AMD EPYC, Intel Xeon).", "single points in HSE06, DD-PBE0, HISS, with the search for lower states, in our DFT code (172 atoms): 48 s on one H100.", "HSE06 relaxation and single point, in our DFT code (172 atoms): 45 s on one H100.", "single points in r²SCAN, HSE06, DD-PBE0, HISS, with the search for lower states, in our DFT code (171 atoms): 142 s on one H100.", "single points in HSE06, with the search for lower states, in our DFT code (171 atoms): 44 s on one H200."]}